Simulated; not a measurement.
{"formula": "TaI2Cl3", "space_group": "P-1", "property": "point defect", "of": {"defect": "Ni on Ta's site"}, "method": {"name": "r²SCAN+rVV10 supercell at one k-point, searched from several starting structures in PBEsol, corrected for its size, and set against HSE06's band edges", "program": "VASP 6.6.1, with our DFT code for the band edges and the permittivity, and pydefect 0.10.1 for the correction", "known_error": "Twenty-nine levels of Ti to Cu, nearly all in tetrahedral semiconductors, were 0.2 eV from measured ones on average, but both in gaps of over 3.5 eV were 0.8 too high; formation energies were 0.5 eV off for Schottky and Frenkel pairs, nearly all in halides, and a like calculation of neutral oxygen vacancies was 0.8 eV off."}, "notes": ["Charges from +1 to −3 were calculated, in a supercell of 48 atoms whose images lie 12.0 Å apart. There, at one mean-value k-point, away from Γ, VASP relaxed 20 defect structures with PBEsol, and then, with r²SCAN+rVV10, the best at each charge that the defect held. A relaxation stops, often at its first step in the second functional, once it is predicted to gain under 4 meV more in the first or 8 meV in the second, and that gain is counted. One that runs out of steps may have up to 50 meV left. The size correction (after Kumagai and Oba) uses a static permittivity of 4.9 to 8.1 by axis.", "Only the nearest neighbours are listed, so longer bonds may be left out.", "The remaining notes are on the crystal's structure and ground state.", "With spin–orbit coupling a gap in r²SCAN+rVV10 is usually too narrow, so it needn't be nearer the real one than the gap without."], "caution": "Some of these results are doubtful; see the notes after them.", "structure": {"cell": {"a": 6.223, "b": 6.971, "c": 10.429, "alpha": 109.41, "beta": 91.84, "gamma": 112.48}, "sites": [["Ta", "2i", 0.1092, 0.2384, 0.2195], ["I", "2i", 0.2911, 0.1741, 0.9622], ["I", "2i", 0.4962, 0.6072, 0.3456], ["Cl", "2i", 0.0983, 0.783, 0.6057], ["Cl", "2i", 0.0779, 0.5803, 0.8567], ["Cl", "2i", 0.2706, 0.0045, 0.2522]], "relaxed_in": "r²SCAN+rVV10", "starting_structure": "a calculated one from the Open Quantum Materials Database"}, "values": {"stable_charges": null, "transition_levels": null, "formation_energy_with_fermi_level_at_valence_band_top_eV": null, "formation_energy_with_fermi_level_in_mid_gap_eV": null}, "ground_state": {"method": "r²SCAN+rVV10", "program": "our DFT code", "energy_above_hull_meV_per_atom": 15, "magnetic_order": "none"}, "notes_on_the_results": {"notes": ["The band edges are HSE06's, by our DFT code, 2.4 eV apart. Aligned by the mean electrostatic potential, HSE06's valence-band top lies 0.35 eV below r²SCAN+rVV10's, and its conduction-band bottom 0.25 eV above r²SCAN+rVV10's, whose gap is 1.85 eV with the supercell's settings. These values leave out spin–orbit coupling, which narrows the ground state's gap by 0.23 eV. Unless it is said below, a deep level stays put while those edges move, so its depth changes by that edge's shift.", "The defect's levels aren't settled, since at a charge of +1 the whole cell rearranged. Started from the same rearrangement, the perfect supercell gains nothing that matters in PBEsol, so the rearrangement is the defect's own, and reaches too far for this cell.", "The study goes on without counting those runs of the defect, so none of the numbers below is settled. That leaves no calculated state at a charge of +1, though one there may be stable. It may lie far lower, so any formation energy below may be far too high, and any charge beyond those that were calculated is a guess. As the Fermi level rises through the gap, the defect's charge goes from 0 to −1, then −2. (0/−1) lies 1.38 eV above the valence-band top and 1.06 eV below the conduction-band bottom: its hole traps itself on and around one I (one with 1 Ni neighbour). That comes from the closed shell's own orbital, counted from the band edge, which avoids the self-interaction that spreads such a carrier. This level moves with that edge, so HSE06's shift is no part of its depth. (−1/−2) lies 1.92 eV above the valence-band top and 0.52 eV below the conduction-band bottom.", "At a charge of −2, with one unpaired electron and 77% of the atoms' spin on one Ni, it has 3 Cl at 2.19 to 2.28 Å and 2 I at 2.57 to 2.71 Å, where Ta had 3 Cl at 2.28 to 2.32 Å and 3 I at 2.64 to 2.94 Å (of which 1 I is now 3.37 Å away), and lies 0.3 Å off the site. At a charge of −1, it has 3 Cl at 2.21 Å and 3 I at 2.55 to 2.70 Å, where Ta had 3 Cl at 2.28 to 2.32 Å and 3 I at 2.64 to 2.94 Å. At a charge of 0 the defect has the trapped hole. 55% of its orbital is on one I, with 35% in all on two Cl nearby. The I's bond to Ni, of 2.55 Å, shortens by 0.06 Å.", "Formation energy, not settled: 4.17 eV with the Fermi level in mid-gap (4.17 eV at the valence-band top and 2.58 eV at the conduction-band bottom), with chemical potentials, counted from the elements at 0 K, of −0.38 eV for Ni and −1.59 eV for Ta, in equilibrium with solid TaCl₅ from the Materials Project, solid TaI₅ from the Materials Project, solid NiI₂ from the Materials Project and solid TaI₂Cl₂ from the Materials Project. By these energies the crystal can't form from Cl₂ and I₂ at 1000 K and 1 bar (−1.20 eV for Cl and −1.06 eV for I), so, of the growths that its competing phases allow, the one that needs the least of those gases is taken, whether or not it is the best. These energies put the crystal 15 meV per atom above its competing phases of other formulas, which is within the functional's error, so it is taken as level with them, which narrows the chemical potentials' range or fixes them.", "At a charge of 0 the defect can capture an electron from the conduction-band bottom, which frees 1.06 eV. Its luminescence isn't settled, since its levels aren't, so these numbers are only for information. The atoms then move, by 5.0 amu^½ Å in mass-weighted distance, and give 0.36 eV to phonons, so the emission peaks at 0.71 eV. Of that relaxation, 0.11 eV is the correction for the cell's size, mostly for the ions' polarisation beyond it. The motion and its forces are only those within the cell. By the forces that set off that motion, the phonons' mean energy is 20 meV, and so the Huang–Rhys factor is 17. That makes the band 0.20 eV wide at half its height in the cold, and 0.33 eV at 300 K. The two states' parabolas cross 0.35 eV up, which is the classical barrier to capture without light. Any error in HSE06's gap passes into these energies.", "At a charge of +1 and −3 at least one starting structure didn't settle, or rearranged the whole cell, and is left out. Where Ni has a partly filled d or f shell, its levels are less sure, since r²SCAN misplaces such a shell. The spin isn't settled, since with two unpaired electrons the charge of −1 lies only about 0.14 eV higher than with none.", "These further numbers aren't settled. A state at a charge of +1 isn't counted, since the whole cell rearranged. If it is counted, then by r²SCAN+rVV10's own states, at +1, 0, −1, −2 and −3, without the trapped one, (+1/0) lies 0.68 eV above the valence-band top.", "The remaining notes are on the crystal's structure and ground state.", "The crystal's relaxation moved far from the starting structure.", "In our tests on crystals of molecules, so narrow a gap in r²SCAN+rVV10 was typically 25 to 40% narrower than HSE06's."]}, "run_times": {"this_property": ["Our DFT code, r²SCAN single point (12 atoms, 24 k-points): 11 s on 4 vCPUs (Intel Xeon).", "Our DFT code, r²SCAN single point (12 atoms, 120 k-points): 15 s on 16 vCPUs (Intel Xeon).", "Our DFT code, r²SCAN single point with band energies, 2 runs (12 atoms, 24 k-points): 10 s (bands at 38 k-points) and 11 s (bands at 77 k-points) on 16 vCPUs (Intel Xeon).", "Our DFT code, r²SCAN single point with band energies, 2 runs (12 atoms): 17 s (24 k-points, bands at 15 k-points) and 36 s (60 k-points, bands at 4 k-points) on 4 vCPUs (Intel Xeon).", "Our DFT code, HSE06 single point with band energies (12 atoms, 24 k-points, bands at 3 k-points): 4.4 min on 16 vCPUs (Intel Xeon).", "Our DFT code, r²SCAN DFPT Γ-point phonons, permittivity and Born charges with their ground state (12 atoms, 48 k-points, further k-points of its own for the field's response): 78 s on 16 vCPUs (Intel Xeon).", "pydefect, finite-size charge corrections, 36 runs: 1 to 3 s each on 4 vCPUs, summing to 74 s.", "Its runs, timed or not, include those on the perfect crystal, and any on an element, but not those behind its hull of competing phases."]}}